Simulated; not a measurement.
{"formula": "Tl2Sc2TeS6", "space_group": "C2/m", "property": "lattice thermal conductivity", "of": {"temperature_K": 300}, "method": {"name": "the phonons' Boltzmann equation with three-phonon, four-phonon and isotope scattering, and wave-like tunnelling between branches, on forces from r²SCAN+rVV10", "program": "The DFT code, phono3py 4.13 and FourPhonon 1.3, with our own scripts for the force constants", "known_error": "In our test of r²SCAN near 300 K on 44 crystals that are bonded in three dimensions, it lay typically 13% above single crystals' measured values and 50% above polycrystals', and one in ten was off by a factor of 2."}, "notes": ["The crystal is taken as perfectly ordered, and any mixing of its elements on one kind of site, as in a solid solution, would usually lower the conductivity, and greatly if their masses differ widely.", "The conductivity is a mean over directions, for the perfect lattice as it is at 0 K, whether or not that survives to this temperature.", "The force constants were fitted to the forces in 128 randomly displaced supercells, with Born charges found by perturbation theory with r²SCAN.", "The strongest bonds set the cubic forces' share, which says little of a loosely held atom.", "The carriers' medians are weighted by the heat that each mode carries, and that of the free path needn't be the product of the other two. These medians follow whichever modes still carry the heat, so more scattering can raise them.", "The carriers' speed along a direction is only its part that way, and the figures that name no direction are of the mean.", "Branches are counted from the lowest at each wavevector.", "The phonons' mesh has 810 wavevectors, and a listed mode's share of the heat is that of all its equivalent wavevectors together. The modes nearest Γ also stand for the longer waves that the mesh misses, so their shares, and those of the lowest frequencies, depend on the mesh. The four-phonon rates are sampled at random, so the lifetime and share of a mode that is scattered mostly that way can be far off.", "Tunnelling between branches is in the conductivity, and is left out of the shares of the heat and of the medians.", "Wavevectors q are in the reciprocal axes of the conventional cell. After ≡ comes the shortest equivalent one.", "The vibrations are calculated without spin–orbit coupling, which can shift them with such heavy atoms.", "The remaining notes are on the crystal's structure and ground state.", "The gap in r²SCAN+rVV10 is typically 20 to 30% too narrow, by our tests.", "With spin–orbit coupling a gap in r²SCAN+rVV10 is usually too narrow, so it needn't be nearer the real one than the gap without."], "values": {"conductivity_W_per_m_K": 1.2, "conductivity_by_axis_W_per_m_K": {"a": 1.5, "b": 1.4, "c": 0.72}, "principal_conductivities_W_per_m_K": [0.63, 1.4, 1.5], "isotopically_pure_conductivity_W_per_m_K": 1.2, "conductivity_in_100_nm_grains_W_per_m_K": 1.0, "conductivity_by_axis_within_one_100_nm_grain_W_per_m_K": {"a": 1.3, "b": 1.3, "c": 0.58}, "frequency_below_which_heat_is_carried_in_100_nm_grains_cm-1": {"50%": 79, "90%": 273}, "percent_of_heat_by_the_lowest_three_branches_in_100_nm_grains": 32, "lattice_thermal_diffusivity_mm2_per_s": 0.78, "isochoric_heat_capacity_MJ_per_m3_K": 1.53, "heat_carriers": {"median_free_path_nm": 5.2, "median_speed_km_per_s": 1.7, "median_lifetime_ps": 2.7, "percent_of_heat_capacity_that_carries_half_the_heat": 2.7}, "heat_carriers_along_the_best_direction": {"median_speed_km_per_s": 1.3, "median_lifetime_ps": 2.4, "percent_of_heat_capacity_that_carries_half_the_heat": 2.2}, "heat_carriers_along_the_worst_direction": {"median_speed_km_per_s": 1.2, "median_lifetime_ps": 12, "percent_of_heat_capacity_that_carries_half_the_heat": 0.27}, "frequency_below_which_heat_is_carried_cm-1": {"50%": 60, "90%": 256}, "percent_of_heat_by_frequency_cm-1": {"0 to 50": 46, "50 to 100": 20, "100 to 150": 11, "150 to 200": 8, "200 to 250": 5, "250 to 300": 7, "over 300": 3}, "percent_of_heat_by_branch": {"1": 15, "2": 17, "3": 10, "4": 1, "5": 1, "6": 1, "7 to 33": 55}, "modes_that_carry_the_most_heat": [{"branch": 2, "at": "q = (1/9, 0, −1/9)", "equivalent_wavevectors": 2, "frequency_cm-1": 14, "speed_km_per_s": 2.0, "lifetime_ps": 110, "percent_of_heat": 3.0}, {"branch": 3, "at": "q = (0, 1/5, 0)", "equivalent_wavevectors": 2, "frequency_cm-1": 24, "speed_km_per_s": 3.1, "lifetime_ps": 37, "percent_of_heat": 2.8}, {"branch": 1, "at": "q = (0, 1/5, 1/9)", "equivalent_wavevectors": 4, "frequency_cm-1": 17, "speed_km_per_s": 2.3, "lifetime_ps": 42, "percent_of_heat": 2.5}, {"branch": 3, "at": "q = (1/9, 0, 0)", "equivalent_wavevectors": 2, "frequency_cm-1": 22, "speed_km_per_s": 2.8, "lifetime_ps": 41, "percent_of_heat": 2.2}, {"branch": 3, "at": "q = (0, 0, 1/9)", "equivalent_wavevectors": 2, "frequency_cm-1": 18, "speed_km_per_s": 3.6, "lifetime_ps": 27, "percent_of_heat": 1.9}, {"branch": 2, "at": "q = (0, 1/5, 1/9)", "equivalent_wavevectors": 4, "frequency_cm-1": 17, "speed_km_per_s": 2.0, "lifetime_ps": 35, "percent_of_heat": 1.6}, {"branch": 2, "at": "q = (1/9, 0, 0)", "equivalent_wavevectors": 2, "frequency_cm-1": 15, "speed_km_per_s": 2.3, "lifetime_ps": 37, "percent_of_heat": 1.4}, {"branch": 2, "at": "q = (1/9, 1/5, 0)", "equivalent_wavevectors": 4, "frequency_cm-1": 19, "speed_km_per_s": 1.9, "lifetime_ps": 29, "percent_of_heat": 1.3}], "heat_capacity_weighted_anharmonic_linewidth_percent_of_frequency": 3.4, "cubic_forces_at_classical_thermal_displacements_percent_of_harmonic": 19, "four_phonon_percent_of_heat_carrying_phonons_scattering": 19, "tunnelling_percent_of_conductivity": 18}, "structure": {"cell": {"a": 6.553, "b": 11.343, "c": 7.774, "beta": 106.49}, "sites": [["Tl", "4g", 0, 0.1669, 0], ["Sc", "4h", 0, 0.3323, 0.5], ["Te", "2c", 0, 0, 0.5], ["S", "4i", 0.2757, 0, 0.3079], ["S", "8j", 0.2352, 0.1687, 0.6926]], "relaxed_in": "r²SCAN+rVV10", "starting_structure": "a calculated one from the Alexandria database"}, "ground_state": {"method": "r²SCAN+rVV10", "program": "dft", "energy_above_hull_meV_per_atom": 19, "magnetic_order": "none"}, "notes_on_the_results": {"notes": ["The direction of the lowest principal value lies 2° from the normal to a and b.", "The conductivity would be 25% higher without four-phonon scattering, and unchanged in the relaxation-time approximation.", "Our own correction for the longest sound waves, which phono3py's mesh samples poorly, gives 9% of the conductivity.", "The grains' walls are taken to scatter every phonon. The conductivity in grains includes 0.21 W/(m K) of tunnelling, which was calculated again with the walls' scattering added to the modes' widths. The values by axis within one grain include tunnelling.", "Tunnelling isn't calculated again for the mean values without four-phonon scattering and with one isotope of each element, but is held at 0.21 W/(m K).", "By the fitted force constants, the lowest optical mode at Γ is 38 cm⁻¹, moving the atoms mostly along c, with 100% of its kinetic energy on Tl; and the lowest mode of the waves that double the cell, at the zone-boundary point q = (1, 0, 0) ≡ (0, 1, 0), is 26 cm⁻¹, moving the atoms mostly along a, with 95% of its kinetic energy on Tl. Under 40 cm⁻¹ the fit can be off by tens of cm⁻¹, and can hide a weak instability. A mode can be low because its atoms are heavy, so these shares needn't show which atom is held most loosely.", "A separate calculation of its harmonic spectrum, by frozen waves, found no imaginary mode at its own wavevectors."]}, "run_times": {"this_property": ["Drawing of randomly displaced supercells: 1 s on 4 vCPUs (AMD EPYC).", "r²SCAN+rVV10 single point, 132 runs: from 7 s (33 atoms, 2×2×2 k-mesh) to 31 s (33 atoms, 3×3×3 k-mesh) on 16 vCPUs, summing to 32 min.", "r²SCAN DFPT permittivity and Born charges with their ground state (11 atoms, 63 k-points, further k-points of its own for the field's response): 54 s on 16 vCPUs (Intel Xeon).", "phono3py and FourPhonon, phonon Boltzmann transport with three-phonon scattering and randomly sampled four-phonon processes, after a fit of force constants to given forces (11 atoms, 810 three-phonon q-points): 5.2 min on 16 vCPUs (AMD EPYC).", "Together these used 10 vCPU-hours."]}}